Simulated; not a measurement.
{"series": "On SnF₄(001), a reagent hands one Cl to one Sn atom that has 1 already, and leaves with one of the surface's halogen atoms", "what_changes": "the reagent", "about": "These values are gathered from the members' own records, and the series may have further members that aren't given here. A pair of members is compared in the methods that have both. The methods disagree on it if two put it in opposite orders, each by more than any stated margin, and it's otherwise too close to tell if one is within that margin. Signs are counted likewise. A percentage is null where the mean size is within the margin. Agreement between methods doesn't show that they're right.", "quantities": [{"quantity": "the adsorption energy, in eV", "methods_and_checks": ["A model of a step in thermal atomic layer etching. Materials and reagents are varied systematically, so this pair needn't be a known or workable etch. A star marks what is bound to the surface. Each gas is the one written molecule, though some would condense or form dimers, as those of Al and Ga do strongly. Plane-wave PAW DFT on slabs in the DFT code, with no zero-point terms. A learned potential proposed the structures, r²SCAN+rVV10 converged them, and any other method is a single point on those. This sort missed our check against the temperatures at which chlorosilanes begin to exchange Cl for F on fluoride powders, which tests only an order. Over 14 cases, the path's highest point over the free reagent in r²SCAN+rVV10 put 16 of 22 like pairs (73%) in the measured order, where the mark was 75% and chance gives 50%. No other reagent or sort of surface was tested. Si(CH₃)₄, which doesn't react, lay above SiCl₄ on 5 of the 5 fluorides that have both values, where the mark was 5 of 6. No single step's measured barrier was found. RPBE has no dispersion term, so can put a state that dispersion binds, as it does a large adsorbed molecule, far too high. The methods' agreement is therefore also counted without it. A search with twice the effort and another seed led DFT to a highest saddle or a product over 0.1 eV lower in 8 of 28 repeated cases (by up to 1.19 eV), and to another sort of outcome in 3. On bare oxides alone, it found a lower one in 4 of 7. "], "members": [{"member": "BCl₃", "note": "F* + BCl₃ → Cl* + BFCl₂. Its own record lists a doubt.", "r²SCAN+rVV10": -0.29, "HSE06-D3(BJ)": -0.29, "rev-vdW-DF2": -0.21, "RPBE": 0.24, "ωB97M-V": -0.29}, {"member": "TiCl₄", "note": "F* + TiCl₄ → Cl* + TiFCl₃. Its own record lists a doubt.", "r²SCAN+rVV10": -0.42, "HSE06-D3(BJ)": -0.39, "rev-vdW-DF2": -0.24, "RPBE": 0.58, "ωB97M-V": -0.42}], "agreement": {"margin": 0.03, "all methods but RPBE": {"on_each_member's_sign": {"agree": 2, "disagree": 0}, "on_each_pair's_order": {"agree": 0, "disagree": 0, "too_close_to_tell": 1}}, "all methods": {"on_each_member's_sign": {"agree": 0, "disagree": 2}, "on_each_pair's_order": {"agree": 0, "disagree": 1}}, "HSE06-D3(BJ) against r²SCAN+rVV10": {"on_each_member's_sign": {"agree": 2, "disagree": 0}, "on_each_pair's_order": {"agree": 1, "disagree": 0}, "mean_difference": 0.015, "mean_absolute_difference_as_percent_of_the_mean_size": 4.2, "mean_absolute_difference_in_changes_between_members_as_percent_of_their_mean_size": 23.1}, "rev-vdW-DF2 against r²SCAN+rVV10": {"on_each_member's_sign": {"agree": 2, "disagree": 0}, "on_each_pair's_order": {"agree": 0, "disagree": 0, "too_close_to_tell": 1}, "mean_difference": 0.13, "mean_absolute_difference_as_percent_of_the_mean_size": 36.6, "mean_absolute_difference_in_changes_between_members_as_percent_of_their_mean_size": 76.9}, "ωB97M-V against r²SCAN+rVV10": {"on_each_member's_sign": {"agree": 2, "disagree": 0}, "on_each_pair's_order": {"agree": 1, "disagree": 0}, "mean_difference": 0.0, "mean_absolute_difference_as_percent_of_the_mean_size": 0.0, "mean_absolute_difference_in_changes_between_members_as_percent_of_their_mean_size": 0.0}, "RPBE against r²SCAN+rVV10": {"on_each_member's_sign": {"agree": 0, "disagree": 2}, "on_each_pair's_order": {"agree": 0, "disagree": 1}, "mean_difference": 0.765, "mean_absolute_difference_as_percent_of_the_mean_size": 215.5, "mean_absolute_difference_in_changes_between_members_as_percent_of_their_mean_size": 361.5}}}, {"quantity": "the reaction energy, in eV", "methods_and_checks": ["A model of a step in thermal atomic layer etching. Materials and reagents are varied systematically, so this pair needn't be a known or workable etch. A star marks what is bound to the surface. Each gas is the one written molecule, though some would condense or form dimers, as those of Al and Ga do strongly. Plane-wave PAW DFT on slabs in the DFT code, with no zero-point terms. A learned potential proposed the structures, r²SCAN+rVV10 converged them, and any other method is a single point on those. This sort missed our check against the temperatures at which chlorosilanes begin to exchange Cl for F on fluoride powders, which tests only an order. Over 14 cases, the path's highest point over the free reagent in r²SCAN+rVV10 put 16 of 22 like pairs (73%) in the measured order, where the mark was 75% and chance gives 50%. No other reagent or sort of surface was tested. Si(CH₃)₄, which doesn't react, lay above SiCl₄ on 5 of the 5 fluorides that have both values, where the mark was 5 of 6. No single step's measured barrier was found. RPBE has no dispersion term, so can put a state that dispersion binds, as it does a large adsorbed molecule, far too high. The methods' agreement is therefore also counted without it. A search with twice the effort and another seed led DFT to a highest saddle or a product over 0.1 eV lower in 8 of 28 repeated cases (by up to 1.19 eV), and to another sort of outcome in 3. On bare oxides alone, it found a lower one in 4 of 7. "], "members": [{"member": "BCl₃", "note": "F* + BCl₃ → Cl* + BFCl₂. The surface after is in the lowest form that was found with the ligand on that atom, and not the path's own. In that form, 1 Cl lies under the surface, and no way there was calculated. So that state's energy isn't that of binding on top. Its own record lists a doubt.", "r²SCAN+rVV10": -0.11, "rev-vdW-DF2": -0.23, "RPBE": -0.13, "HSE06-D3(BJ)": -0.28, "ωB97M-V": -0.22}, {"member": "TiCl₄", "note": "F* + TiCl₄ → Cl* + TiFCl₃. The surface after is in the lowest form that was found with the ligand on that atom, and not the path's own. In that form, 1 Cl lies under the surface, and no way there was calculated. So that state's energy isn't that of binding on top. Its own record lists a doubt.", "r²SCAN+rVV10": 0.28, "rev-vdW-DF2": 0.11, "RPBE": 0.16, "HSE06-D3(BJ)": 0.11, "ωB97M-V": 0.15}], "agreement": {"margin": 0.03, "all methods but RPBE": {"on_each_member's_sign": {"agree": 2, "disagree": 0}, "on_each_pair's_order": {"agree": 1, "disagree": 0}}, "all methods": {"on_each_member's_sign": {"agree": 2, "disagree": 0}, "on_each_pair's_order": {"agree": 1, "disagree": 0}}, "rev-vdW-DF2 against r²SCAN+rVV10": {"on_each_member's_sign": {"agree": 2, "disagree": 0}, "on_each_pair's_order": {"agree": 1, "disagree": 0}, "mean_difference": -0.145, "mean_absolute_difference_as_percent_of_the_mean_size": 74.4, "mean_absolute_difference_in_changes_between_members_as_percent_of_their_mean_size": 12.8}, "HSE06-D3(BJ) against r²SCAN+rVV10": {"on_each_member's_sign": {"agree": 2, "disagree": 0}, "on_each_pair's_order": {"agree": 1, "disagree": 0}, "mean_difference": -0.17, "mean_absolute_difference_as_percent_of_the_mean_size": 87.2, "mean_absolute_difference_in_changes_between_members_as_percent_of_their_mean_size": 0.0}, "ωB97M-V against r²SCAN+rVV10": {"on_each_member's_sign": {"agree": 2, "disagree": 0}, "on_each_pair's_order": {"agree": 1, "disagree": 0}, "mean_difference": -0.12, "mean_absolute_difference_as_percent_of_the_mean_size": 61.5, "mean_absolute_difference_in_changes_between_members_as_percent_of_their_mean_size": 5.1}, "RPBE against r²SCAN+rVV10": {"on_each_member's_sign": {"agree": 2, "disagree": 0}, "on_each_pair's_order": {"agree": 1, "disagree": 0}, "mean_difference": -0.07, "mean_absolute_difference_as_percent_of_the_mean_size": 35.9, "mean_absolute_difference_in_changes_between_members_as_percent_of_their_mean_size": 25.6}}}]}